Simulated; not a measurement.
{"formula": "YC2", "space_group": "I4/mmm", "property": "orbital make-up of the electronic states", "method": {"name": "r²SCAN, with Löwdin's projections of the states", "program": "our DFT code", "known_error": "In our tests on 61 crystals, our DFT code and VASP agreed within 0.05 eV on a centre and 1 point on a share nine times in ten, but another choice of orbitals often changes a share by 10 to 60% of itself, and typically moves a centre by 0.1 eV, or by 0.3 for an early metal's d and 0.7 for a metal's p."}, "notes": ["Our DFT code projects the states on free atoms' orbitals, made orthogonal by Löwdin's method, and our own script averages over energy, so counts and shares are approximate.", "A shell's centre is the mean energy of the middle 80% of its filled states, over all its element's atoms, and its marks are the means around their 10% and 90% points. Its count includes its share of the bonds, so a formally empty shell has one too.", "Energies are from the Fermi level, and states are counted down to −17 eV. A shell may have gaps between its marks, so its centre is a mean and needn't be a level. Weight in a distant band can pull a mark far out, and the centre too.", "Densities of states are of both spins, and are converged to about 5%, except beside narrow peaks and in dips. Those at the Fermi level are averaged over about 0.1 eV, so beside a steep edge they take in its tail.", "The rest of the states lies in shells that aren't named, such as most elements' outer s, or in no orbital, as between the atoms. Most metals' empty p shells aren't projected on, so their neighbours' counts and shares take in part of that weight.", "The d shell of Y is wide enough to take in part of the neighbours' states, so its weight in the filled states and at the Fermi level can be too high.", "The remaining notes are on the crystal's structure and ground state.", "A real form can lie above another if it is made at high pressure or temperature. DFT can also misrank two forms, as r²SCAN puts rutile above anatase, and hcp Co above bcc."], "caution": "The crystal's structure or ground state is in some doubt; see the notes after the results.", "structure": {"cell": {"a": 3.676, "c": 6.186}, "sites": [["Y", "2a", 0, 0, 0], ["C", "4e", 0, 0, 0.3955]], "relaxed_in": "r²SCAN", "starting_structure": "a measured one from the Crystallography Open Database"}, "values": {"filled_shells": {"Y 4d": {"electrons_per_atom": 1.8, "centre_eV": -4.38, "lower_mark_eV": -10.6, "upper_mark_eV": -0.5}, "C 2p": {"electrons_per_atom": 3.1, "centre_eV": -5.14, "lower_mark_eV": -10.4, "upper_mark_eV": -2.8}}, "states_at_the_fermi_level_per_eV_per_atom": 0.25, "mean_states_per_eV_per_atom_in_ranges_from_the_fermi_level": {"−1.5 to 0 eV": 0.17, "−0.3 to 0 eV": 0.23, "0 to 0.3 eV": 0.26, "0 to 1.5 eV": 0.31}, "shares_at_the_fermi_level_percent": {"Y 4d": 54, "C 2p": 41, "the rest": 5}, "states_at_the_fermi_level_per_eV_per_atom_of_its_element": {"Y 4d": 0.4, "C 2p": 0.15}}, "ground_state": {"method": "r²SCAN", "program": "our DFT code", "energy_above_hull_meV_per_atom": 53, "magnetic_order": "none"}, "notes_on_the_results": {"notes": ["Within 1.5 eV of the Fermi level the density of states, per eV and atom and averaged over about 0.1 eV, is highest (0.38) at the upper end of that range. Within 1.5 eV of the Fermi level it is lowest (0.099) at the lower end of that range.", "The remaining notes are on the crystal's structure and ground state.", "Another structure of this formula, one from OQMD in space group C2/m, lies 20 meV per atom below the crystal."]}, "run_times": {"this_property": ["Our DFT code, r²SCAN single point with density of states (3 atoms, 11×11×11 k-mesh, 21×21×21 k-mesh for the density of states): 9 s on 4 vCPUs (AMD EPYC)."]}}